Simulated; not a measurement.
{"formula": "Li2ZnGa", "space_group": "F-43m", "property": "Bader charges", "method": {"name": "r²SCAN, with Bader's analysis of the density", "program": "our DFT code", "known_error": "In our tests on over 100 crystals, our DFT code's and VASP's mean charges of an element differed by 0.01 e in the median, and by about 0.3 e at most, in perchlorates, where our DFT code's match a calculation with all the electrons."}, "notes": ["A Bader charge is not an oxidation state: in a salt it's usually smaller, and in an alloy it also counts how the atoms share the space.", "Our own script averages the atoms' charges, and gives any maximum of the density on a bond between two like atoms of a non-metal or metalloid to those atoms.", "Electrons between the atoms, as in an electride, count as an atom's unless the density has a maximum there."], "structure": {"cell": {"a": 6.107}, "sites": [["Li", "4a", 0, 0, 0], ["Li", "4c", 0.25, 0.25, 0.25], ["Zn", "4b", 0.5, 0.5, 0.5], ["Ga", "4d", 0.75, 0.75, 0.75]], "relaxed_in": "r²SCAN", "starting_structure": "a calculated one, made by putting other elements into a structure from the Materials Project or the Crystallography Open Database and relaxing it with the learned potential PET-OMat"}, "values": {"mean_charges_e": {"Li": 0.84, "Zn": -0.69, "Ga": -1.0}, "mean_basin_volumes_Å3": {"Li": 3.5, "Zn": 22.8, "Ga": 27.0}}, "ground_state": {"method": "r²SCAN", "program": "our DFT code", "energy_above_hull_meV_per_atom": 0, "magnetic_order": "none"}, "run_times": {"this_property": ["Our DFT code, r²SCAN single point with Bader charges (4 atoms, 15×15×15 k-mesh): 6 s on 4 vCPUs (Intel Xeon)."]}}